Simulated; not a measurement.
{"fragment": "PF3", "formula": "PF3", "face": "NiSi(111)", "about": "Part of a network of reactions for the thermal atomic layer deposition of NiSi on itself. The slab was cut from the crystal at rev-vdW-DF2's lattice (a = 5.156, b = 3.364, c = 5.600 Å), and is 8.2 Å thick, with its lowest 57% of atoms held and Ni and Si outermost. In rev-vdW-DF2 it had the lowest surface energy, by only 1 to 3%, of 39 endings of 9 low-index faces that aren't polar, each in its smallest cell, at chemical potentials midway between those of the film's equilibria with its two neighbouring solids. In rev-vdW-DF2's tests of this slab with Cl, CO and an adatom, a finer k-mesh than the energies' moved an energy of adsorption by up to 0.01 eV (0.8%), a wider cell (where the site was the same) by 0.009 eV (0.7%), and more held layers by 0.03 eV (2.3%), where the percentages are of those energies' mean size.", "method": "Plane-wave PAW DFT. rev-vdW-DF2 made the structures and vibrations, from starts that learned potentials proposed, and r²SCAN+rVV10, optB88-vdW and RPBE are single points on those structures. optB88-vdW is close kin to rev-vdW-DF2, so their agreement shows little, and RPBE has no dispersion, so it binds large fragments too weakly. A star marks what is adsorbed. Each fragment is alone in its cell on a clean face, where a film that grows is crowded and rough. Energies are electronic, with no zero-point energy unless they say so. The slab is Ni42Si48, with its lowest 51 atoms held, in a cell of 1.16 nm² by 25 Å, with a dipole correction. Its k-mesh is 2×2 shifted for structures and 3×3 shifted for energies, which are extrapolated from a Gaussian smearing of 0.2 eV. Each energy had a search for lower electronic states. rev-vdW-DF2's also tested for a magnet, and the other methods have spin only where it found one. Free molecules and solids were relaxed in rev-vdW-DF2 too, in cells and meshes of their own, and each method has one cutoff for them and the slab. Atoms count as bonded within 1.22 times the sum of their covalent radii plus 0.1 Å, and hollows of different stacking aren't told apart. Wavenumbers are with the slab held still, so by the reduced mass the stretch of a bond to one of its atoms is too low, by up to about half where that atom is much the lighter.", "search": "The learned potential PET-MAD relaxed 112 starts, which were made by docking it at random sites. It then tried 64 changes to the lowest. Another learned potential relaxed 144 more starts. DFT relaxed 5 of the proposed structures.", "known_errors": ["Against 9 binding energies of H, O and small molecules on Ru, Rh and Ir, derived from measurements, the mean absolute error was 0.33 eV (29% of the mean size) in rev-vdW-DF2, 0.49 (43%) in r²SCAN+rVV10, 0.33 (29%) in optB88-vdW and 0.29 (25%) in RPBE. In rev-vdW-DF2, all of them were too strong. RPBE's error is mostly that of NH₃ and two alkanes, which it binds too weakly or not at all. In rev-vdW-DF2, 7 differences between them of over 0.2 eV (0.61 on average) were 25% off, and 100% had the right sign. So rev-vdW-DF2 missed our pass mark (0.2 eV and 25%, with differences under 50% off and 85% right in sign). Trends between faces are barely tested. No measured case had a halogen, a precursor or a large ligand, or was on Mo or a compound.", "A random 75 early fragments were searched again, about three times as hard and from another seed. In rev-vdW-DF2 that found a state over 0.1 eV lower (3% of a mean formation energy) in 6 of them, by at most 0.8 eV. The larger ones among them had had about 50 to 65 starts on PET-MAD, where later ones have 112."], "first_starts_that_became_something_else_on_PET-MAD": {"PF2* + F*": 34, "PF* + 2 F*": 9}, "adsorption_energy_eV": {"reaction": "PF3(g) → PF3*", "rev-vdW-DF2": -0.84, "r²SCAN+rVV10": -1.15, "optB88-vdW": -0.81, "RPBE": -0.3, "range": "0.85 eV, 110% of their mean size (0.34 eV without RPBE)", "signs": "agree"}, "formation_energy_eV": {"reaction": "3 HF(g) + PH3(g) → PF3* + 3 H2(g)", "rev-vdW-DF2": -2.24, "r²SCAN+rVV10": -2.54, "optB88-vdW": -2.35, "RPBE": -1.31, "range": "1.23 eV, 58% of their mean size (0.30 eV without RPBE)", "signs": "agree"}, "desorption": {"about": "Whole, by detailed balance with an ideal gas, assuming that every collision sticks with no barrier, on 15 sites a nm². It may react sooner. The adsorbate's atoms vibrate harmonically on a rigid slab, with imaginary modes and those under 50 cm⁻¹ raised to that, which understates the entropy of what is loosely bound.", "°C": [200, 300, 400], "rev-vdW-DF2_zero_point_change_on_adsorbing_eV": 0.05, "free_energy_of_adsorption_at_10_Pa_eV": {"rev-vdW-DF2": [0.43, 0.67, 0.92], "r²SCAN+rVV10": [0.12, 0.37, 0.61], "optB88-vdW": [0.45, 0.7, 0.95]}, "log10_rate_constant_per_s": {"rev-vdW-DF2": [8.5, 9.8, 10.7], "r²SCAN+rVV10": [5.2, 7.1, 8.4], "optB88-vdW": [8.8, 10.1, 10.9], "range": [3.6, 3.0, 2.5]}, "unbound_at_this_structure_or_too_weakly_bound_for_a_rate_in": ["RPBE"]}, "in_rev-vdW-DF2": {"bonded": "P to 1 Ni", "bonds_to_the_slab_Å": {"P2–Ni(s)": [2.1]}, "own_bonds_Å": {"F1–P2": 1.58, "P2–F3": 1.58, "P2–F4": 1.58}, "bader_charge_e": -0.03, "bader_charges_e": {"F1": -0.8, "P2": 2.36, "F3": -0.8, "F4": -0.8}, "work_function_eV": {"clean": 4.92, "with_it": 4.95}, "d_band_centre_of_the_bonded_atoms_when_clean_eV": -2.02, "largest_move_of_a_slab_atom_Å": 0.21, "wavenumbers_cm-1": "30 35 46 176 181 188 342 346 480 812 819 824", "poses_and_their_eV_above_it_on_the_structures_mesh": [["P to 1 Ni", 0.0], ["P to 2 Si", 0.16], ["P to 1 Ni", 0.22]], "structure_Å": "F1 0.00 0.00 2.77; P2 -1.17 -0.80 2.06; F3 -1.00 -2.16 2.83; F4 -2.37 -0.22 2.91; Ni(s) -1.24 -0.83 -0.04"}, "run_times": ["a search for a fragment's poses with the learned potential PET-MAD (94 atoms): 838 s on 16 vCPUs (AMD EPYC).", "relaxations with a learned potential, and not DFT (94 atoms): 26 s on one shared H100.", "rev-vdW-DF2 relaxation of a slab, 6 runs (90 to 94 atoms): 40 to 244 s each on 16 vCPUs (AMD EPYC, Intel Xeon).", "rev-vdW-DF2 single point on a slab, with a search for lower electronic states, 3 runs (90 to 94 atoms): 27 to 447 s each on 16 vCPUs (AMD EPYC).", "r²SCAN+rVV10 single point on a slab, with a search for lower electronic states, 2 runs (90 to 94 atoms): 126 to 184 s each on 16 vCPUs (AMD EPYC).", "optB88-vdW single point on a slab, with a search for lower electronic states, 2 runs (90 to 94 atoms): 44 to 68 s each on 16 vCPUs (AMD EPYC).", "RPBE single point on a slab, with a search for lower electronic states, 2 runs (90 to 94 atoms): 29 to 57 s each on 16 vCPUs (AMD EPYC).", "rev-vdW-DF2 force constants of an adsorbate by finite differences in the DFT code (94 atoms): 460 s on 16 vCPUs (AMD EPYC)."]}